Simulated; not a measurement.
{"formula": "C10H16Ag2I4N4", "space_group": "P-1", "property": "orbital make-up of the electronic states", "method": {"name": "r²SCAN+rVV10, with Löwdin's projections of the states", "program": "our DFT code", "known_error": "In our tests on 61 crystals, our DFT code and VASP agreed within 0.05 eV on a centre and 1 point on a share nine times in ten, but another choice of orbitals often changes a share by 10 to 60% of itself, and typically moves a centre by 0.1 eV, or by 0.3 for an early metal's d and 0.7 for a metal's p."}, "notes": ["Our DFT code projects the states on free atoms' orbitals, made orthogonal by Löwdin's method, and our own script averages over energy, so counts and shares are approximate.", "A shell's centre is the mean energy of the middle 80% of its filled states, over all its element's atoms, and its marks are the means around their 10% and 90% points. Its count includes its share of the bonds, so a formally empty shell has one too.", "Energies are from the valence-band top, and states are counted down to −12 eV. A shell may have gaps between its marks, so its centre is a mean and needn't be a level. Weight in a distant band can pull a mark far out, and the centre too.", "The shares of the highest filled and the lowest empty state are means over any states that are degenerate with them. Those within 0.3 eV can differ, since a flatter band nearby can outweigh that state.", "The rest of the states lies in shells that aren't named, such as most elements' outer s, or in no orbital, as between the atoms. Most metals' empty p shells aren't projected on, so their neighbours' counts and shares take in part of that weight.", "These states are calculated without spin–orbit coupling, which would split I 5p.", "The remaining notes are on the crystal's structure and ground state.", "r²SCAN+rVV10 puts Cu's and Ag's filled d levels too high, so such a compound's gap is typically 0.6 to 1.1 eV too narrow, and can close.", "With spin–orbit coupling a gap in r²SCAN+rVV10 is usually too narrow, so it needn't be nearer the real one than the gap without."], "caution": "Some of these results are doubtful; see the notes after them.", "structure": {"cell": {"a": 7.045, "b": 7.392, "c": 9.676, "alpha": 87.63, "beta": 86.63, "gamma": 70.91}, "sites": [["Ag", "2i", 0.2048, 0.0095, 0.4969], ["C", "2i", 0.1707, 0.5677, 0.3369], ["C", "2i", 0.2106, 0.5375, 0.0791], ["C", "2i", 0.3142, 0.3983, 0.9898], ["C", "2i", 0.3957, 0.2936, 0.2028], ["C", "2i", 0.4386, 0.9356, 0.9837], ["N", "2i", 0.2643, 0.4699, 0.2104], ["N", "2i", 0.4292, 0.2472, 0.0691], ["H", "2i", 0.0431, 0.5206, 0.3697], ["H", "2i", 0.105, 0.6781, 0.0606], ["H", "2i", 0.1188, 0.721, 0.3141], ["H", "2i", 0.2796, 0.5342, 0.4168], ["H", "2i", 0.3189, 0.3937, 0.8783], ["H", "2i", 0.3316, 0.0021, 0.9046], ["H", "2i", 0.3574, 0.9076, 0.0774], ["H", "2i", 0.4632, 0.203, 0.2892], ["I", "2i", 0.0465, 0.8424, 0.7307], ["I", "2i", 0.4166, 0.2292, 0.6251]], "relaxed_in": "r²SCAN+rVV10", "starting_structure": "a measured one from the Crystallography Open Database"}, "values": {"filled_shells": {"Ag 4d": {"electrons_per_atom": 9.9, "centre_eV": -2.75, "lower_mark_eV": -3.6, "upper_mark_eV": -0.9}, "C 2p": {"electrons_per_atom": 2.8, "centre_eV": -6.45, "lower_mark_eV": -10.2, "upper_mark_eV": -2.4}, "N 2p": {"electrons_per_atom": 2.8, "centre_eV": -6.83, "lower_mark_eV": -10.9, "upper_mark_eV": -3.0}, "H 1s": {"electrons_per_atom": 0.6, "centre_eV": -6.94, "lower_mark_eV": -10.6, "upper_mark_eV": -4.6}, "I 5p": {"electrons_per_atom": 5.6, "centre_eV": -1.43, "lower_mark_eV": -3.3, "upper_mark_eV": -0.3}}, "shares_within_0.3_eV_of_the_valence_band_top_percent": {"I 5p": 77, "Ag 4d": 20, "C 2p": 1, "the rest": 1}, "shares_within_0.3_eV_of_the_conduction_band_bottom_percent": {"C 2p": 55, "N 2p": 29, "H 1s": 4, "I 5p": 2, "the rest": 10}, "shares_of_the_highest_filled_state_percent": {"I 5p": 80, "Ag 4d": 17, "C 2p": 1, "the rest": 1}, "shares_of_the_lowest_empty_state_percent": {"C 2p": 55, "N 2p": 27, "H 1s": 5, "the rest": 11}}, "ground_state": {"method": "r²SCAN+rVV10", "program": "our DFT code", "energy_above_hull_meV_per_atom": 193, "magnetic_order": "none"}, "notes_on_the_results": {"notes": ["What a shell has below the lowest energy that is counted, as in the 2s bands of N, O and F, is left out, so its count can be short. That limit may run through a band here, so the marks and centres of C 2p, N 2p and H 1s may depend on it."]}, "run_times": {"this_property": ["Our DFT code, r²SCAN+rVV10 single point with density of states (36 atoms, 48 k-points, 432-point k-mesh for the density of states): 75 s on 16 vCPUs (AMD EPYC)."]}}